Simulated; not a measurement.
{"formula": "Ba2Cu2SbP", "space_group": "P-6m2", "property": "Mössbauer parameters", "of": {"nucleus": "121Sb"}, "method": {"name": "r²SCAN+rVV10", "program": "dft", "known_error": "In our tests its isomer shifts missed 16 measured ones by 0.5 mm/s on average, and its quadrupole couplings missed 83 measured ones of various elements, three of them Sb's, by 10% in the median."}, "notes": ["The parameters are for atoms at rest. Velocities are for the γ ray of 37.13 keV. The coupling is eQVzz, for the ground level's tabulated quadrupole moment Q of −543 mb (Stone, IAEA, INDC(NDS)-0833, 2021).", "The isomer shift is against InSb, from the density at the nucleus by a straight line that is fitted to the measured shifts of 16 sites. In our tests that line put InSb itself at +0.47 mm/s, and not at zero. How well it ranks similar crystals hasn't been tested.", "Spin–orbit coupling is left out, which can move the gradients at and beside Sb. In our tests it moved some heavy elements' by next to nothing, and Bi's in Bi₂Se₃ by over half."], "values": {"sites": {"Sb": {"isomer_shift_mm_per_s": 1.83, "quadrupole_coupling_mm_per_s": 1.76, "Vzz_1e21_V_per_m2": -4.01, "asymmetry": 0, "Vzz_axis": "along c"}}}, "structure": {"cell": {"a": 4.387, "c": 9.348}, "sites": [["Ba", "2g", 0, 0, 0.2357], ["Cu", "1c", "1/3", "2/3", 0], ["Cu", "1f", "2/3", "1/3", 0.5], ["Sb", "1d", "1/3", "2/3", 0.5], ["P", "1e", "2/3", "1/3", 0]], "relaxed_in": "r²SCAN+rVV10", "starting_structure": "a calculated one from the Open Quantum Materials Database"}, "ground_state": {"method": "r²SCAN+rVV10", "program": "dft", "energy_above_hull_meV_per_atom": 41, "magnetic_order": "none"}, "notes_on_the_results": {"notes": ["By Löwdin's projections, Sb's valence shell holds 1.52 s and 4.06 p electrons, of which the p orbital along the axis of Vzz holds 1.39 electrons, and the two across it 1.33 each on average. These counts move charge from anions to cations, so they compare only between sites with like neighbours, and to about 0.03 electron. In our tests an imbalance of under 0.2 electron followed the gradient poorly. In a few test crystals an s electron was worth about −19 mm/s of shift, and a p electron +1."]}, "run_times": {"this_property": ["r²SCAN+rVV10 single point with electric field gradients (6 atoms, 3,249 k-points): 22 s on 16 vCPUs (AMD EPYC).", "r²SCAN+rVV10 single point with electric field gradients (6 atoms, 1,575 k-points): 30 s on 4 vCPUs (AMD EPYC).", "r²SCAN+rVV10 single point (6 atoms, 726 k-points): 27 s on 4 vCPUs (AMD EPYC).", "Together these used 9.7 vCPU-minutes."]}}